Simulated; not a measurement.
{"formula": "CaMgGe2O6", "space_group": "C2/c", "property": "orbital make-up of the electronic states", "method": {"name": "r²SCAN, with Löwdin's projections of the states", "program": "our DFT code", "known_error": "In our tests on 61 crystals, our DFT code and VASP agreed within 0.05 eV on a centre and 1 point on a share nine times in ten, but another choice of orbitals often changes a share by 10 to 60% of itself, and typically moves a centre by 0.1 eV, or by 0.3 for an early metal's d and 0.7 for a metal's p."}, "notes": ["Our DFT code projects the states on free atoms' orbitals, made orthogonal by Löwdin's method, and our own script averages over energy, so counts and shares are approximate.", "A shell's centre is the mean energy of the middle 80% of its filled states, over all its element's atoms, and its marks are the means around their 10% and 90% points. Its count includes its share of the bonds, so a formally empty shell has one too.", "What a shell has below the lowest energy that is counted, as in the 2s bands of N, O and F, is left out, so its count can be short.", "Energies are from the valence-band top, and states are counted down to −12 eV, or −17 for Ge 4s. A shell may have gaps between its marks, so its centre is a mean and needn't be a level. Weight in a distant band can pull a mark far out, and the centre too.", "The shares of the highest filled and the lowest empty state are means over any states that are degenerate with them. Those within 0.3 eV can differ, since a flatter band nearby can outweigh that state.", "The empty d shell of Ca is projected on for the shares, and not for the counts.", "The d shell of Ca is wide enough to take in part of the neighbours' states, so its weight in the filled states can be too high.", "The remaining notes are on the crystal's structure and ground state.", "The gap in r²SCAN is typically 20 to 30% too narrow, by our tests."], "caution": "Some of these results are doubtful; see the notes after them.", "structure": {"cell": {"a": 10.124, "b": 8.948, "c": 5.431, "beta": 105.26}, "sites": [["Ca", "4e", 0, 0.1948, 0.25], ["Mg", "4e", 0, 0.5886, 0.25], ["Ge", "8f", 0.2157, 0.0991, 0.7726], ["O", "8f", 0.1081, 0.4088, 0.1333], ["O", "8f", 0.1356, 0.2633, 0.6591], ["O", "8f", 0.1411, 0.0286, 0.0144]], "relaxed_in": "r²SCAN", "starting_structure": "a calculated one from the Materials Cloud three-dimensional crystals database, as copied in the data set Massive Atomic Diversity"}, "values": {"filled_shells": {"Ge 4s": {"electrons_per_atom": 0.5, "centre_eV": -7.06, "lower_mark_eV": -9.0, "upper_mark_eV": -4.8}, "Ge 4p": {"electrons_per_atom": 1.0, "centre_eV": -3.95, "lower_mark_eV": -5.8, "upper_mark_eV": -1.9}, "O 2p": {"electrons_per_atom": 5.2, "centre_eV": -2.19, "lower_mark_eV": -5.3, "upper_mark_eV": -0.5}}, "shares_within_0.3_eV_of_the_valence_band_top_percent": {"O 2p": 97, "Ge 4p": 1, "Ca 3d": 1, "the rest": 2}, "shares_within_0.3_eV_of_the_conduction_band_bottom_percent": {"Ge 4s": 26, "O 2p": 15, "Ge 4p": 1, "the rest": 57}, "shares_of_the_highest_filled_state_percent": {"O 2p": 98, "Ge 4p": 1, "the rest": 1}, "shares_of_the_lowest_empty_state_percent": {"Ge 4s": 26, "O 2p": 12, "the rest": 61}}, "ground_state": {"method": "r²SCAN", "program": "our DFT code", "energy_above_hull_meV_per_atom": 0, "magnetic_order": "none"}, "notes_on_the_results": {"notes": ["The rest of the states lies in shells that aren't named, such as most elements' outer s, or in no orbital, as between the atoms. At the conduction-band bottom it is so large that the named shells are a poor description. Most metals' empty p shells aren't projected on, so their neighbours' counts and shares take in part of that weight."]}, "run_times": {"this_property": ["Our DFT code, r²SCAN single point with density of states, 2 runs (20 atoms, 80 k-points, 891-point k-mesh for the density of states): 42 to 44 s each on 16 vCPUs (Intel Xeon).", "Of these, the runs added for the analysis of the shells used 12 vCPU-minutes.", "Of these, the runs added for the analysis of the band edges used 11 vCPU-minutes."]}}